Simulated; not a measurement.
{"formula": "SiC", "space_group": "P6_3mc", "property": "quasiparticle band gap", "method": {"name": "G₀W₀ from r²SCAN, without phonons or spin–orbit coupling", "program": "dft", "known_error": "In our tests on 44 semiconductors without heavy atoms, none an oxide, G₀W₀ from r²SCAN missed the measured band gap by 0.15 eV on average, and was more often too wide."}, "notes": ["The DFT code gives the quasiparticle levels, and our own scripts extrapolate them in plane waves and k-points and interpolate them onto a denser mesh of k-points."], "caution": "The crystal's structure or ground state is in some doubt; see the notes after the results.", "structure": {"cell": {"a": 3.079, "c": 15.106}, "sites": [["Si", "2a", 0, 0, 0], ["Si", "2b", "1/3", "2/3", 0.1668], ["Si", "2b", "1/3", "2/3", 0.8333], ["C", "2a", 0, 0, 0.3746], ["C", "2b", "1/3", "2/3", 0.0418], ["C", "2b", "1/3", "2/3", 0.7083]], "relaxed_in": "r²SCAN", "starting_structure": "a measured one from the Crystallography Open Database"}, "values": {"band_gap_eV": 3.26, "gap_type": "indirect", "valence_top_at": "Γ", "conduction_bottom_at": "M", "least_direct_gap_eV": 4.46, "least_direct_gap_at": "M", "numerical_error_eV": 0.07, "quasiparticle_weight_at_valence_top": 0.8, "quasiparticle_weight_at_conduction_bottom": 0.83, "gap_between_the_same_states_in_r²SCAN_eV": 2.39, "gap_between_the_same_states_with_bare_exchange_eV": 8.9}, "measured": ["The measured band gap is 3.02 eV, an indirect gap, less the exciton's binding energy, at 4.2 K, by photoluminescence, taken here to be of the form with space group P6_3mc (quoted by Ayalew, 2004).", "A measured gap includes the effects of vibrations and of spin–orbit coupling, which usually narrow it, and an optical one is lower again by the exciton's binding. Where the gap is indirect, a value that isn't said to be direct or indirect may be the lowest direct gap.", "Measured: band gap 3.02 eV (6H, indirect).", "Measured: band gap 3.0 eV (6H, UV-Vis-NIR transmission).", "Measured: band gap 2.9 eV (6H, 300 K, indirect).", "Measured on SiC (3C, F-43m): smallest direct gap 6.0 eV (298 K).", "Measured on SiC (3C, F-43m): smallest direct gap 5.8 eV (X5v-X1c critical point transition, assigned with band calculation, reflectivity)."], "ground_state": {"method": "r²SCAN", "program": "dft", "energy_above_hull_meV_per_atom": 0, "band_gap_eV": 2.39, "magnetic_order": "none"}, "notes_on_the_results": {"notes": ["On 72 k-points, with the screening and the empty bands cut off at 100 eV, G₀W₀'s gap is an unconverged 2.91 eV. Extrapolating the mesh, from 36 and 72 points, changes that by 0.00 eV. Extrapolating the basis, by runs with harder PAW files and cutoffs of up to 260 eV on a coarser mesh, and by a remainder that is fitted to higher cutoffs in small cells, changes it by +0.35 eV. The numerical error is about ±0.07 eV, mostly from the basis.", "The remaining notes are on the crystal's structure and ground state.", "One structure of this formula that might lie lower, SiC (a second form in space group R3m, with 98 atoms in its primitive cell), went uncalculated, so the energy above the hull may be too low."]}, "run_times": {"this_property": ["G₀W₀@r²SCAN quasiparticle energies with their ground state, 6 runs (12 atoms): from 47 s (16 k-points, 306 bands, 100 eV screening cutoff) to 20 min (16 k-points, 1,204 bands, 260 eV screening cutoff) on 4 vCPUs (AMD EPYC), summing to 38 min.", "r²SCAN single point with band energies (12 atoms, 128 k-points, bands at 12 k-points): 5 s on 4 vCPUs (AMD EPYC).", "Together these used 2.5 vCPU-hours."]}}